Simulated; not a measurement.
{"formula": "ZnO2", "space_group": "Pa-3", "property": "surface energy and band edges", "of": {"face": "(2 1 0)", "terminations": ["half a plane of O, with half a plane of Zn at 0.19 Å, half a plane of O at 0.38 Å, half a plane of O at 0.71 Å, half a plane of Zn at 1.28 Å, half a plane of O at 1.85 Å and O at 2.18 Å beneath it as cut", "half a plane of O, with half a plane of Zn at 0.57 Å, half a plane of O at 1.15 Å, half a plane of O at 1.47 Å, half a plane of Zn at 1.66 Å, half a plane of O at 1.85 Å and O at 2.18 Å beneath it as cut"]}, "method": {"name": "r²SCAN on a slab, with HSE06 for the band edges that are marked so", "program": "dft", "known_error": "In our tests on ten faces, ionisation energies were on average 0.4 eV off in HSE06 and 0.8 in r²SCAN, and up to 1.1 and 1.7 too low (MgO), and seven faces' affinities 0.3 and 0.4 eV off on average, and up to 0.9 and 1.2; the surface energy is untested."}, "notes": ["The band edges are the crystal's own, and leave out the face's states in the gap, which either side may hold.", "The cut isn't flat, but goes round some atoms.", "The cut breaks 22.6 Zn–O (2.10 Å) bonds per nm², for the two new faces together.", "The slab's two sides differ, so its energy and stress are their means, and any pair of numbers is in the order of the terminations.", "The slab is bare and stoichiometric. A learned potential (PET-OMat) chose its cut and starting positions, from which r²SCAN relaxed it, with its middle held. A reconstruction may have been missed.", "The remaining notes are on the crystal's structure and ground state.", "The gap in r²SCAN is typically 20 to 30% too narrow, by our tests."], "caution": "Some of these results are doubtful; see the notes after them.", "values": {"mean_surface_energy_J_per_m2": 1.15, "ionisation_energy_eV": [5.57, 5.96], "electron_affinity_eV": [2.68, 3.08], "ionisation_energy_hse06_eV": [6.46, 6.83], "electron_affinity_hse06_eV": [1.99, 2.36], "filled_surface_states_above_valence_top_eV": 0.14, "empty_surface_states_below_conduction_bottom_eV": 0.23, "mean_tensile_surface_stress_averaged_over_directions_N_per_m": 1.7, "outer_atoms_move_out_from_slab_middle_A": [{"O": -0.11}, {"O": 0.02}]}, "structure": {"cell": {"a": 4.873}, "sites": [["Zn", "4a", 0, 0, 0], ["O", "8c", 0.4122, 0.4122, 0.4122]], "relaxed_in": "r²SCAN", "starting_structure": "a calculated one from the Materials Project", "slab": {"atoms": 96, "thickness_A": 17.4, "surface_cell": {"a": 4.87, "b": 10.9, "gamma": 90.0}}}, "ground_state": {"method": "r²SCAN", "program": "dft", "energy_above_hull_meV_per_atom": 213, "magnetic_order": "none"}, "notes_on_the_results": {"notes": ["The surface stress isn't converged with thickness: a thinner slab gives 2.0 N/m.", "Another cut of this face gives 1.24 J/m².", "The remaining notes are on the crystal's structure and ground state.", "Learned potentials relaxed some other structures of this formula and put them higher, and DFT didn't calculate them, so one may still be lower."]}, "run_times": {"this_property": ["The learned potential PET-OMat, first guess at the structure, which DFT may not use (12 atoms): 10 s on 4 vCPUs (Intel Xeon).", "The learned potential PET-OMat, screening and relaxations of candidate slabs, 3 runs (at most 128 atoms): from 85 s (1 face) to 6.1 min (9 faces) on 16 vCPUs (AMD EPYC), summing to 9.9 min.", "r²SCAN relaxation in a fixed cell, 8 runs (cell with vacuum): from 30 s (36 atoms, 16 k-points, 4 steps) to 7.4 min (96 atoms, 8 k-points, 5 steps) on 16 vCPUs (AMD EPYC), summing to 20 min.", "r²SCAN single point, 7 runs: from 3 s (12 atoms, 5×5×5 k-mesh) to 43 s (36 atoms, 25 k-points, cell with vacuum) on 4 vCPUs, summing to 2.6 min.", "r²SCAN single point, 9 runs (cell with vacuum): from 24 s (60 atoms, 15 k-points) to 2.7 min (96 atoms, 10 k-points) on 16 vCPUs, summing to 12 min.", "r²SCAN single point with band energies, 4 runs (cell with vacuum): from 1.7 min (60 atoms, 15 k-points, bands at 22 k-points) to 8.0 min (96 atoms, 10 k-points, bands at 22 k-points) on 16 vCPUs, summing to 19 min.", "r²SCAN single point with band energies, 2 runs (12 atoms, bands at 1 k-point): 2 s (5×5×5 k-mesh) and 2 s (54 k-points) on 4 vCPUs (AMD EPYC).", "HSE06 single point with band energies, 2 runs (12 atoms, 5×5×5 k-mesh): 24 s (bands at 1 k-point) and 30 s (bands at 2 k-points) on 16 vCPUs (AMD EPYC).", "HSE06 single point, 4 runs (cell with vacuum): from 1.8 min (36 atoms, 9 k-points) to 17 min (60 atoms, 6 k-points) on 16 vCPUs (AMD EPYC), summing to 32 min.", "Together these used 25 vCPU-hours.", "These runs were for 4 cuts of its faces together."]}}